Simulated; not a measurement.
{"formula": "Sr2InGeSe5", "space_group": "Cmc2_1", "property": "electric field gradients and quadrupole couplings", "method": {"name": "r²SCAN+rVV10", "program": "dft", "known_error": "In our tests on 74 crystals, 83 quadrupole couplings of various elements lay typically 10% from the measured ones, and within 25% four times in five, though small ones can be far off."}, "notes": ["The gradients are for atoms at rest. Vzz is the tensor's principal value of largest size. A coupling is the size of eQVzz/h, for the isotope's tabulated quadrupole moment Q (Stone, IAEA, INDC(NDS)-0833, 2021). A site's number counts its element's sites in the structure's order.", "Spin–orbit coupling is left out, which can move the gradients at and beside In. In our tests it moved some heavy elements' by next to nothing, and Bi's in Bi₂Se₃ by over half."], "caution": "Some of these results are doubtful; see the notes after them.", "values": {"sites": {"Sr1": {"Vzz_1e21_V_per_m2": 3.2, "asymmetry": 0.28, "isotope": "87Sr", "quadrupole_coupling_size_MHz": 23.6, "highest_NQR_line_MHz": 3.91}, "Sr2": {"Vzz_1e21_V_per_m2": -4.32, "asymmetry": 0.45, "isotope": "87Sr", "quadrupole_coupling_size_MHz": 31.8, "highest_NQR_line_MHz": 5.22}, "In": {"Vzz_1e21_V_per_m2": -5.34, "asymmetry": 0.94, "Vzz_axis": "towards a neighbouring Se", "isotope": "115In", "quadrupole_coupling_size_MHz": 99.7, "highest_NQR_line_MHz": 15.4}, "Ge": {"Vzz_1e21_V_per_m2": -6.12, "asymmetry": 0.49, "isotope": "73Ge", "quadrupole_coupling_size_MHz": 29.0, "highest_NQR_line_MHz": 4.74}, "Se1": {"Vzz_1e21_V_per_m2": 32.0, "asymmetry": 0.27}, "Se2": {"Vzz_1e21_V_per_m2": 18.5, "asymmetry": 0.95}, "Se3": {"Vzz_1e21_V_per_m2": -16.4, "asymmetry": 0.98}, "Se4": {"Vzz_1e21_V_per_m2": 20.2, "asymmetry": 0.01}, "Se5": {"Vzz_1e21_V_per_m2": 30.3, "asymmetry": 0.14}}}, "structure": {"cell": {"a": 4.311, "b": 18.136, "c": 12.173}, "sites": [["Sr", "4a", 0, 0.1175, 0], ["Sr", "4a", 0, 0.1217, 0.3676], ["In", "4a", 0, 0.214, 0.6555], ["Ge", "4a", 0, 0.4366, 0.2402], ["Se", "4a", 0, 0.0468, 0.6479], ["Se", "4a", 0, 0.2912, 0.0111], ["Se", "4a", 0, 0.3112, 0.3133], ["Se", "4a", 0, 0.3577, 0.681], ["Se", "4a", 0, 0.4986, 0.4125]], "relaxed_in": "r²SCAN+rVV10", "starting_structure": "a calculated one from the Alexandria database"}, "ground_state": {"method": "r²SCAN+rVV10", "program": "dft", "energy_above_hull_meV_per_atom": 46, "magnetic_order": "none"}, "notes_on_the_results": {"notes": ["By Löwdin's projections, In's p orbital along the axis of Vzz holds 0.53 electrons, and the two across it 0.51 each on average. These counts move charge from anions to cations, so they compare only between sites with like neighbours, and to about 0.03 electron. In our tests an imbalance of under 0.2 electron followed the gradient poorly.", "At Sr1, Sr2, Ge, Se1, Se2, Se3, Se4 and Se5, a coarser mesh of k-points may change the gradient by up to a quarter, or by 0.04 × 10²¹ V/m² where it is small.", "Where the asymmetry is near 1, Vzz's sign and axis say little."]}, "run_times": {"this_property": ["r²SCAN+rVV10 single point with electric field gradients, 2 runs (18 atoms): 35 s (180 k-points) and 55 s (432 k-points) on 16 vCPUs (AMD EPYC).", "r²SCAN+rVV10 single point (18 atoms, 180 k-points): 51 s on 16 vCPUs (AMD EPYC).", "Together these used 38 vCPU-minutes."]}}